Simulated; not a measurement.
{"formula": "W2Co3Rh3", "space_group": "P-6m2", "property": "Bader charges", "method": {"name": "r²SCAN, with Bader's analysis of the density", "program": "our DFT code", "known_error": "In our tests on over 100 crystals, our DFT code's and VASP's mean charges of an element differed by 0.01 e in the median, and by about 0.3 e at most, in perchlorates, where our DFT code's match a calculation with all the electrons."}, "notes": ["Sites are numbered by element in the order of the structure's list, and are given only where an element's atoms differ by 0.05 e or more.", "A range is over the atoms of one site, which the magnetic order or its distortion makes unlike.", "A Bader charge is not an oxidation state: in a salt it's usually smaller, and in an alloy it also counts how the atoms share the space.", "Our own script averages the atoms' charges, and gives any maximum of the density on a bond between two like atoms of a non-metal or metalloid to those atoms.", "Electrons between the atoms, as in an electride, count as an atom's unless the density has a maximum there.", "The values leave out spin–orbit coupling.", "The remaining notes are on the crystal's structure and ground state.", "r²SCAN puts the magnetic metals Cr, Fe and Co too low in energy beside many of their compounds, so one that has been made can seem unstable, most of all where that element is among its competing phases.", "r²SCAN can give a metal moments that are too large, or that the real one lacks, and can choose the wrong order."], "caution": "The crystal's structure or ground state is in some doubt; see the notes after the results.", "structure": {"cell": {"a": 5.321, "c": 4.25}, "sites": [["W", "1a", 0, 0, 0], ["W", "1d", "1/3", "2/3", 0.5], ["Co", "3j", 0.4979, 0.5021, 0], ["Rh", "3k", 0.8307, 0.1693, 0.5]], "relaxed_in": "r²SCAN", "starting_structure": "a calculated one from the Open Quantum Materials Database"}, "values": {"mean_charges_e": {"W": 0.91, "Co": -0.04, "Rh": -0.57}, "charges_of_unlike_sites_e": {"Co": {"from": -0.07, "to": -0.02}}, "mean_basin_volumes_Å3": {"W": 13.5, "Co": 11.2, "Rh": 14.5}}, "ground_state": {"method": "r²SCAN", "program": "our DFT code", "energy_above_hull_meV_per_atom": 86, "magnetic_order": "antiferromagnetic", "kind_of_order_is_decided_in_this_method": false}, "notes_on_the_results": {"notes": ["The remaining notes are on the crystal's structure and ground state.", "The magnetic order is undecided, since the lowest states are too close to rank with confidence.", "In its magnetic order, a distortion shifts atoms by up to 0.02 Å, which is averaged out in the structure that is given."]}, "run_times": {"this_property": ["Our DFT code, r²SCAN single point with Bader charges (16 atoms, 600 k-points, spin-polarised): 3.6 min on 16 vCPUs (Intel Xeon)."]}}